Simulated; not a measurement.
{"formula": "Zr2Ni7", "space_group": "C2/m", "property": "core-level shift in X-ray photoemission", "of": {"line": "Zr 3d", "reference": "zirconium, in space group 194"}, "method": {"name": "r²SCAN without spin–orbit coupling, with a core electron lifted to the Fermi level on one atom in a supercell of 45 atoms, and the valence electrons relaxed (ΔSCF). Our own script subtracts the reference crystal's result", "program": "VASP 6.6.1", "known_error": "In our tests on 43 lines of metals it missed the measured shifts by 0.3 eV on average, and Pd's and Pt's in intermetallics were about 0.6 too high."}, "notes": ["A positive shift is a higher binding energy than the reference's. The initial-state part is from the level's depth in the ground state, and the screening part is positive where the hole is screened less well than in the reference. Satellites, vibrations and surfaces are left out.", "The level's depth is from the crystal's own cell, and the screening part from two runs of the supercell with the same settings, with the hole and without. There the hole's atom is a species of its own, and the others may have softer PAW files.", "The reference was calculated at its measured structure."], "structure": {"cell": {"a": 4.648, "b": 8.157, "c": 6.241, "beta": 106.03}, "sites": [["Zr", "4i", 0.3917, 0, 0.7277], ["Ni", "2a", 0, 0, 0], ["Ni", "4e", 0.25, 0.25, 0], ["Ni", "8j", 0.1269, 0.1663, 0.3434]], "relaxed_in": "r²SCAN", "starting_structure": "a calculated one from the Materials Project"}, "values": {"binding_energy_from_the_fermi_level_eV": 179.03, "binding_energy_shift_eV": 0.23, "initial_state_part_eV": -0.02, "screening_part_eV": 0.24, "counted_from": "the Fermi level", "reference_counted_from": "the Fermi level"}, "ground_state": {"method": "r²SCAN", "program": "our DFT code", "energy_above_hull_meV_per_atom": 0, "magnetic_order": "none"}, "run_times": {"this_property": ["VASP, r²SCAN ground state with its core levels, 2 runs: 45 s (2 atoms, 5,733 k-points) and 12 min (9 atoms, 756 k-points) on 16 vCPUs.", "VASP, r²SCAN ΔSCF core-level binding energy from a ground state and a core-hole run, 2 runs (48 k-points): 9.2 min (36 atoms) and 20 min (45 atoms) on 16 vCPUs (AMD EPYC).", "Together these used 11 vCPU-hours.", "Its runs, timed or not, include those on its reference."]}}